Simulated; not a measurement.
{"material": "amorphous Hf₀.₆Sc₀.₄O₁.₈ on GaN", "family": "amorphous insulators on GaN and silicon carbide", "design": {"channel": "GaN", "host": "Hf", "guest": "Sc", "share": 0.4, "nitrogen": 0}, "what": "one periodic stack of amorphous Hf₀.₆Sc₀.₄O₁.₈ and GaN(0001), with two interfaces", "formula": "Ga120Hf24Sc16H18N120O81", "method": "Quenched from the melt with the learned potential PET-MAD, and partly relaxed in r²SCAN with the channel's inner planes held. The barriers use this stack's line-up, HSE06 edges for the channel, and dielectric-dependent PBE0 edges for the vibrating glass. The channel is two mirrored halves, whose backs are capped with hydrogen and face each other across a gap.", "check_against_measurements": {"summary": "Barriers for holes were compared with 18 photoemission values from three groups, mostly of simple oxides on GaN. A change of insulator within one group's values was 0.63 eV off, against 1.03 eV for predicting no change, but among the metal oxides alone it was hardly better than predicting no change. Barriers for electrons failed the same check (1.6 eV off, no better than no change), and oxynitrides, the interface's own dipole and the other properties are unchecked.", "properties": {"barrier for holes": {"bar": "missed, with an error in a change of 0.63 eV, where 0.5 was allowed and predicting no change gives 1.03", "least_change_taken_as_resolved": "0.65 eV"}}, "failed": {"barrier for electrons": "an error in a change of 1.63 eV, against a bar of 0.50 and 1.60 for predicting no change"}}, "caveats": ["The hybrid's gaps of these glasses can miss those of real films by about 2 eV either way. Silica's is 9.9 eV against a measured 8.9 (Afanas'ev and Stesmans, 2000), and MgO's barriers on GaN are 2.3 eV for holes and 0.1 for electrons, against a measured 1.2 and 2.8 (Supardan and colleagues, 2019)."], "caution": "Some of these results are doubtful; see the notes after them.", "against_photoemission": "This very pair wasn't compared. In the check's HfO₂ on GaN, the barrier for holes is 0.31 eV above the median of 2 series of measurements (whose values span 1.3 eV). This design may miss by another amount.", "quench_ps": 13.8, "barriers_ev": {"electrons": 1.797, "holes": 1.124}, "r2scan_gap_at_one_k_point_ev": 2.315, "largest_force_left_ev_angstrom": 0.11, "structure_from_learned_potential": {"lattice_angstrom": [[9.567, 5.524, 0.0], [-9.567, 5.524, 0.0], [0.0, 0.0, 47.128]], "sites_fractional": [["Ga", 0.9963, 0.4984, 0.593], ["Ga", 0.1631, 0.8277, 0.5967], ["Ga", 0.9954, 0.9984, 0.5962], ["Ga", 0.1567, 0.3272, 0.5949], ["Ga", 0.3337, 0.6672, 0.5928], ["Ga", 0.326, 0.1631, 0.5973], ["Ga", 0.49, 0.4953, 0.5978], ["Ga", 0.6608, 0.8296, 0.5954], ["Ga", 0.4967, 0.0009, 0.5961], ["Ga", 0.6656, 0.3342, 0.5941], ["Ga", 0.8277, 0.6649, 0.592], ["Ga", 0.8254, 0.1642, 0.5956], ["N", 0.1645, 0.665, 0.581], ["N", 0.3278, 0.9976, 0.5828], ["N", 0.162, 0.1625, 0.5816], ["N", 0.3261, 0.4951, 0.5816], ["N", 0.4992, 0.8367, 0.5814], ["N", 0.4946, 0.3309, 0.5835], ["N", 0.6564, 0.6603, 0.5815], ["N", 0.8275, 0.9975, 0.5821], ["N", 0.6615, 0.1657, 0.5812], ["N", 0.8306, 0.4992, 0.5801], ["N", 0.9994, 0.833, 0.5822], ["N", 0.9923, 0.3298, 0.5813], ["Ga", 0.1665, 0.6672, 0.5398], ["Ga", 0.3327, 1.0, 0.541], ["Ga", 0.1663, 0.1657, 0.5405], ["Ga", 0.3328, 0.4988, 0.5403], ["Ga", 0.5007, 0.8348, 0.5401], ["Ga", 0.4987, 0.3331, 0.5411], ["Ga", 0.6642, 0.6655, 0.5402], ["Ga", 0.8327, 0.9997, 0.5406], ["Ga", 0.6662, 0.1662, 0.5402], ["Ga", 0.833, 0.4996, 0.5393], ["Ga", 0.0012, 0.8343, 0.5405], ["Ga", 0.999, 0.3324, 0.54], ["N", 0.0, 0.5, 0.5267], ["N", 0.1667, 0.8333, 0.5267], ["N", 0.0, 0.0, 0.5267], ["N", 0.1667, 0.3333, 0.5267], ["N", 0.3333, 0.6667, 0.5267], ["N", 0.3333, 0.1667, 0.5267], ["N", 0.5, 0.5, 0.5267], ["N", 0.6667, 0.8333, 0.5267], ["N", 0.5, 0.0, 0.5267], ["N", 0.6667, 0.3333, 0.5267], ["N", 0.8333, 0.6667, 0.5267], ["N", 0.8333, 0.1667, 0.5267], ["Ga", 0.0, 0.5, 0.4851], ["Ga", 0.1667, 0.8333, 0.4851], ["Ga", 0.0, 0.0, 0.4851], ["Ga", 0.1667, 0.3333, 0.4851], ["Ga", 0.3333, 0.6667, 0.4851], ["Ga", 0.3333, 0.1667, 0.4851], ["Ga", 0.5, 0.5, 0.4851], ["Ga", 0.6667, 0.8333, 0.4851], ["Ga", 0.5, 0.0, 0.4851], ["Ga", 0.6667, 0.3333, 0.4851], ["Ga", 0.8333, 0.6667, 0.4851], ["Ga", 0.8333, 0.1667, 0.4851], ["N", 0.1667, 0.6667, 0.4715], ["N", 0.3333, 1.0, 0.4715], ["N", 0.1667, 0.1667, 0.4715], ["N", 0.3333, 0.5, 0.4715], ["N", 0.5, 0.8333, 0.4715], ["N", 0.5, 0.3333, 0.4715], ["N", 0.6667, 0.6667, 0.4715], ["N", 0.8333, 1.0, 0.4715], ["N", 0.6667, 0.1667, 0.4715], ["N", 0.8333, 0.5, 0.4715], ["N", 0.0, 0.8333, 0.4715], ["N", 1.0, 0.3333, 0.4715], ["Ga", 0.1667, 0.6667, 0.43], ["Ga", 0.3333, 1.0, 0.43], ["Ga", 0.1667, 0.1667, 0.43], ["Ga", 0.3333, 0.5, 0.43], ["Ga", 0.5, 0.8333, 0.43], ["Ga", 0.5, 0.3333, 0.43], ["Ga", 0.6667, 0.6667, 0.43], ["Ga", 0.8333, 1.0, 0.43], ["Ga", 0.6667, 0.1667, 0.43], ["Ga", 0.8333, 0.5, 0.43], ["Ga", 0.0, 0.8333, 0.43], ["Ga", 1.0, 0.3333, 0.43], ["N", 0.0, 0.5, 0.4164], ["N", 0.1667, 0.8333, 0.4164], ["N", 0.0, 0.0, 0.4164], ["N", 0.1667, 0.3333, 0.4164], ["N", 0.3333, 0.6667, 0.4164], ["N", 0.3333, 0.1667, 0.4164], ["N", 0.5, 0.5, 0.4164], ["N", 0.6667, 0.8333, 0.4164], ["N", 0.5, 0.0, 0.4164], ["N", 0.6667, 0.3333, 0.4164], ["N", 0.8333, 0.6667, 0.4164], ["N", 0.8333, 0.1667, 0.4164], ["Ga", 0.0, 0.5, 0.3749], ["Ga", 0.1667, 0.8333, 0.3749], ["Ga", 0.0, 0.0, 0.3749], ["Ga", 0.1667, 0.3333, 0.3749], ["Ga", 0.3333, 0.6667, 0.3749], ["Ga", 0.3333, 0.1667, 0.3749], ["Ga", 0.5, 0.5, 0.3749], ["Ga", 0.6667, 0.8333, 0.3749], ["Ga", 0.5, 0.0, 0.3749], ["Ga", 0.6667, 0.3333, 0.3749], ["Ga", 0.8333, 0.6667, 0.3749], ["Ga", 0.8333, 0.1667, 0.3749], ["N", 0.1667, 0.6667, 0.3613], ["N", 0.3333, 1.0, 0.3613], ["N", 0.1667, 0.1667, 0.3613], ["N", 0.3333, 0.5, 0.3613], ["N", 0.5, 0.8333, 0.3613], ["N", 0.5, 0.3333, 0.3613], ["N", 0.6667, 0.6667, 0.3613], ["N", 0.8333, 1.0, 0.3613], ["N", 0.6667, 0.1667, 0.3613], ["N", 0.8333, 0.5, 0.3613], ["N", 0.0, 0.8333, 0.3613], ["N", 1.0, 0.3333, 0.3613], ["H", 0.3333, 1.0, 0.3397], ["H", 0.1667, 0.1667, 0.3397], ["H", 0.3333, 0.5, 0.3397], ["H", 0.5, 0.8333, 0.3397], ["H", 0.6667, 0.6667, 0.3397], ["H", 0.6667, 0.1667, 0.3397], ["H", 0.8333, 0.5, 0.3397], ["H", 0.0, 0.8333, 0.3397], ["H", 1.0, 0.3333, 0.3397], ["Ga", 0.0061, 0.4981, 0.9992], ["Ga", 0.17, 0.8314, 0.0011], ["Ga", 0.0069, 0.9986, 0.9998], ["Ga", 0.1753, 0.3354, 0.9995], ["Ga", 0.3414, 0.6677, 0.0005], ["Ga", 0.3381, 0.1615, 0.9981], ["Ga", 0.5067, 0.4994, 0.0018], ["Ga", 0.6716, 0.8347, 0.0001], ["Ga", 0.5099, 0.005, 0.0005], ["Ga", 0.6736, 0.3339, 0.0015], ["Ga", 0.8355, 0.6656, 0.0017], ["Ga", 0.8411, 0.1674, 0.9992], ["N", 0.1718, 0.6644, 0.013], ["N", 0.3386, 0.9966, 0.0137], ["N", 0.1734, 0.1674, 0.0125], ["N", 0.3392, 0.5007, 0.0141], ["N", 0.5057, 0.8356, 0.0139], ["N", 0.5025, 0.3288, 0.0136], ["N", 0.6714, 0.6693, 0.0142], ["N", 0.8397, 0.0015, 0.0133], ["N", 0.6766, 0.1689, 0.0142], ["N", 0.8414, 0.5007, 0.0142], ["N", 0.0037, 0.8323, 0.0142], ["N", 0.0063, 0.3333, 0.0129], ["Ga", 0.1673, 0.6661, 0.0549], ["Ga", 0.3343, 0.9999, 0.055], ["Ga", 0.1679, 0.1669, 0.0544], ["Ga", 0.3338, 0.5, 0.0552], ["Ga", 0.5008, 0.8338, 0.0551], ["Ga", 0.4996, 0.3319, 0.055], ["Ga", 0.6672, 0.6675, 0.0555], ["Ga", 0.8342, 0.0004, 0.0547], ["Ga", 0.6682, 0.1667, 0.0553], ["Ga", 0.8347, 0.5, 0.0553], ["Ga", 0.0005, 0.8336, 0.0554], ["Ga", 0.0006, 0.3333, 0.0547], ["N", 0.0, 0.5, 0.0687], ["N", 0.1667, 0.8333, 0.0687], ["N", 0.0, 0.0, 0.0687], ["N", 0.1667, 0.3333, 0.0687], ["N", 0.3333, 0.6667, 0.0687], ["N", 0.3333, 0.1667, 0.0687], ["N", 0.5, 0.5, 0.0687], ["N", 0.6667, 0.8333, 0.0687], ["N", 0.5, 0.0, 0.0687], ["N", 0.6667, 0.3333, 0.0687], ["N", 0.8333, 0.6667, 0.0687], ["N", 0.8333, 0.1667, 0.0687], ["Ga", 0.0, 0.5, 0.1102], ["Ga", 0.1667, 0.8333, 0.1102], ["Ga", 0.0, 0.0, 0.1102], ["Ga", 0.1667, 0.3333, 0.1102], ["Ga", 0.3333, 0.6667, 0.1102], ["Ga", 0.3333, 0.1667, 0.1102], ["Ga", 0.5, 0.5, 0.1102], ["Ga", 0.6667, 0.8333, 0.1102], ["Ga", 0.5, 0.0, 0.1102], ["Ga", 0.6667, 0.3333, 0.1102], ["Ga", 0.8333, 0.6667, 0.1102], ["Ga", 0.8333, 0.1667, 0.1102], ["N", 0.1667, 0.6667, 0.1238], ["N", 0.3333, 1.0, 0.1238], ["N", 0.1667, 0.1667, 0.1238], ["N", 0.3333, 0.5, 0.1238], ["N", 0.5, 0.8333, 0.1238], ["N", 0.5, 0.3333, 0.1238], ["N", 0.6667, 0.6667, 0.1238], ["N", 0.8333, 1.0, 0.1238], ["N", 0.6667, 0.1667, 0.1238], ["N", 0.8333, 0.5, 0.1238], ["N", 0.0, 0.8333, 0.1238], ["N", 1.0, 0.3333, 0.1238], ["Ga", 0.1667, 0.6667, 0.1653], ["Ga", 0.3333, 1.0, 0.1653], ["Ga", 0.1667, 0.1667, 0.1653], ["Ga", 0.3333, 0.5, 0.1653], ["Ga", 0.5, 0.8333, 0.1653], ["Ga", 0.5, 0.3333, 0.1653], ["Ga", 0.6667, 0.6667, 0.1653], ["Ga", 0.8333, 1.0, 0.1653], ["Ga", 0.6667, 0.1667, 0.1653], ["Ga", 0.8333, 0.5, 0.1653], ["Ga", 0.0, 0.8333, 0.1653], ["Ga", 1.0, 0.3333, 0.1653], ["N", 0.0, 0.5, 0.1789], ["N", 0.1667, 0.8333, 0.1789], ["N", 0.0, 0.0, 0.1789], ["N", 0.1667, 0.3333, 0.1789], ["N", 0.3333, 0.6667, 0.1789], ["N", 0.3333, 0.1667, 0.1789], ["N", 0.5, 0.5, 0.1789], ["N", 0.6667, 0.8333, 0.1789], ["N", 0.5, 0.0, 0.1789], ["N", 0.6667, 0.3333, 0.1789], ["N", 0.8333, 0.6667, 0.1789], ["N", 0.8333, 0.1667, 0.1789], ["Ga", 0.0, 0.5, 0.2204], ["Ga", 0.1667, 0.8333, 0.2204], ["Ga", 0.0, 0.0, 0.2204], ["Ga", 0.1667, 0.3333, 0.2204], ["Ga", 0.3333, 0.6667, 0.2204], ["Ga", 0.3333, 0.1667, 0.2204], ["Ga", 0.5, 0.5, 0.2204], ["Ga", 0.6667, 0.8333, 0.2204], ["Ga", 0.5, 0.0, 0.2204], ["Ga", 0.6667, 0.3333, 0.2204], ["Ga", 0.8333, 0.6667, 0.2204], ["Ga", 0.8333, 0.1667, 0.2204], ["N", 0.1667, 0.6667, 0.234], ["N", 0.3333, 1.0, 0.234], ["N", 0.1667, 0.1667, 0.234], ["N", 0.3333, 0.5, 0.234], ["N", 0.5, 0.8333, 0.234], ["N", 0.5, 0.3333, 0.234], ["N", 0.6667, 0.6667, 0.234], ["N", 0.8333, 1.0, 0.234], ["N", 0.6667, 0.1667, 0.234], ["N", 0.8333, 0.5, 0.234], ["N", 0.0, 0.8333, 0.234], ["N", 1.0, 0.3333, 0.234], ["H", 0.3333, 1.0, 0.2557], ["H", 0.1667, 0.1667, 0.2557], ["H", 0.3333, 0.5, 0.2557], ["H", 0.5, 0.8333, 0.2557], ["H", 0.6667, 0.6667, 0.2557], ["H", 0.6667, 0.1667, 0.2557], ["H", 0.8333, 0.5, 0.2557], ["H", 0.0, 0.8333, 0.2557], ["H", 1.0, 0.3333, 0.2557], ["Hf", 0.5004, 0.8514, 0.9373], ["Sc", 0.8636, 0.3958, 0.7158], ["O", 0.3378, 0.2923, 0.7], ["O", 0.1819, 0.8122, 0.6363], ["Hf", 0.4113, 0.3164, 0.8772], ["Sc", 0.2791, 0.3108, 0.6574], ["O", 0.0104, 0.1639, 0.9132], ["O", 0.4841, 0.1321, 0.6828], ["O", 0.3286, 0.115, 0.9606], ["Hf", 0.486, 0.6611, 0.661], ["O", 0.1583, 0.2442, 0.7465], ["Sc", 0.6898, 0.195, 0.9361], ["O", 0.6786, 0.9917, 0.9117], ["O", 0.369, 0.9006, 0.9189], ["O", 0.963, 0.9857, 0.6348], ["O", 0.3225, 0.5911, 0.7337], ["O", 0.9068, 0.5924, 0.7314], ["O", 0.3761, 0.6803, 0.9614], ["Sc", 0.7728, 0.3867, 0.8822], ["O", 0.061, 0.8025, 0.9101], ["Hf", 0.6564, 0.1871, 0.659], ["O", 0.7883, 0.674, 0.7619], ["O", 0.1903, 0.3677, 0.9605], ["O", 0.8176, 0.3189, 0.8436], ["O", 0.8523, 0.5039, 0.7935], ["O", 0.4998, 0.032, 0.635], ["O", 0.1173, 0.6689, 0.7995], ["O", 0.7234, 0.3928, 0.6856], ["O", 0.4322, 0.4928, 0.8567], ["Hf", 0.2486, 0.97, 0.9317], ["O", 0.6429, 0.7937, 0.6343], ["O", 0.2171, 0.4794, 0.9084], ["O", 0.8056, 0.1627, 0.635], ["O", 0.6067, 0.5014, 0.8065], ["Hf", 0.85, 0.5327, 0.6559], ["O", 0.0214, 0.9005, 0.7379], ["O", 0.9492, 0.068, 0.7973], ["O", 0.3756, 0.1354, 0.7388], ["O", 0.5515, 0.0246, 0.9619], ["Sc", 0.3163, 0.0007, 0.6586], ["O", 0.1837, 0.5668, 0.8518], ["O", 0.0186, 0.3742, 0.7334], ["Hf", 0.704, 0.9726, 0.7117], ["O", 0.8547, 0.0555, 0.7433], ["O", 0.7529, 0.7393, 0.8553], ["Hf", 0.023, 0.5146, 0.8255], ["O", 0.491, 0.7064, 0.9075], ["O", 0.2603, 0.1084, 0.9003], ["O", 0.2752, 0.5281, 0.6774], ["O", 0.5343, 0.9501, 0.7404], ["Sc", 0.6674, 0.4564, 0.7685], ["Hf", 0.9016, 0.9113, 0.8244], ["Hf", 0.8551, 0.8872, 0.7633], ["O", 0.8271, 0.9613, 0.6822], ["O", 0.1406, 0.8094, 0.9618], ["Hf", 0.202, 0.1093, 0.7238], ["O", 0.5163, 0.4988, 0.9631], ["O", 0.5681, 0.2556, 0.7914], ["O", 0.7595, 0.1559, 0.786], ["O", 0.6871, 0.3013, 0.7399], ["Sc", 0.5912, 0.6435, 0.8267], ["O", 0.7642, 0.1672, 0.6928], ["O", 0.8647, 0.1769, 0.9583], ["Hf", 0.0423, 0.3499, 0.9312], ["O", 0.8898, 0.7129, 0.6843], ["O", 0.9143, 0.5816, 0.8566], ["Sc", 0.5172, 0.2823, 0.7116], ["O", 0.0163, 0.502, 0.958], ["O", 0.173, 0.9739, 0.6909], ["O", 0.7081, 0.8022, 0.7313], ["O", 0.259, 0.7903, 0.6879], ["O", 0.6336, 0.6434, 0.6812], ["O", 0.873, 0.3323, 0.9109], ["Hf", 0.3461, 0.5955, 0.8732], ["Hf", 0.1988, 0.3986, 0.7167], ["O", 0.6088, 0.2803, 0.9106], ["Sc", 0.3738, 0.5139, 0.9389], ["Hf", 0.9077, 0.7286, 0.8795], ["Hf", 0.8547, 0.9932, 0.9385], ["O", 0.9844, 0.8431, 0.795], ["O", 0.0028, 0.519, 0.6327], ["Hf", 0.7362, 0.6468, 0.7173], ["O", 0.4445, 0.4809, 0.6369], ["O", 0.5817, 0.4703, 0.7316], ["Hf", 0.1827, 0.6382, 0.6563], ["O", 0.5169, 0.7631, 0.853], ["O", 0.0987, 0.24, 0.6871], ["Sc", 0.8532, 0.1786, 0.8219], ["O", 0.8103, 0.5638, 0.9093], ["O", 0.4559, 0.4218, 0.9122], ["O", 0.5866, 0.3471, 0.8592], ["O", 0.7027, 0.3549, 0.6331], ["Sc", 0.8164, 0.8138, 0.6559], ["O", 0.7235, 0.8114, 0.8018], ["O", 0.5152, 0.8144, 0.6922], ["Sc", 0.6279, 0.444, 0.9365], ["Hf", 0.0876, 0.0878, 0.8834], ["Sc", 0.6814, 0.375, 0.8217], ["Hf", 0.3651, 0.7786, 0.724], ["Sc", 0.9492, 0.1385, 0.6581], ["O", 0.6866, 0.3362, 0.9627], ["Hf", 0.6839, 0.8702, 0.8787], ["O", 0.8214, 0.66, 0.6311], ["O", 0.0278, 0.9172, 0.8582], ["O", 0.013, 0.5649, 0.685], ["Sc", 0.9784, 0.2299, 0.7663], ["O", 0.6793, 0.8597, 0.9606], ["O", 0.1234, 0.2908, 0.6329], ["Hf", 0.9754, 0.648, 0.941], ["O", 0.8441, 0.8731, 0.9036], ["O", 0.8308, 0.0209, 0.8528], ["O", 0.3063, 0.1571, 0.637], ["O", 0.3487, 0.6824, 0.632], ["Hf", 0.0753, 0.7716, 0.7068], ["O", 0.8243, 0.6393, 0.9627], ["O", 0.1804, 0.7666, 0.7418], ["O", 0.995, 0.9829, 0.961], ["Hf", 0.996, 0.6922, 0.7722], ["O", 0.018, 0.3478, 0.8057], ["O", 0.212, 0.2403, 0.8608], ["Sc", 0.5958, 0.1347, 0.7647]]}, "structure_after_r2scan": {"lattice_angstrom": [[9.567, 5.524, 0.0], [-9.567, 5.524, 0.0], [0.0, 0.0, 47.128]], "sites_fractional": [["Ga", 0.9965, 0.4996, 0.5932], ["Ga", 0.1639, 0.8293, 0.5967], ["Ga", 0.9951, 0.9996, 0.5963], ["Ga", 0.1569, 0.3282, 0.5955], ["Ga", 0.3333, 0.6681, 0.593], ["Ga", 0.3264, 0.1643, 0.5971], ["Ga", 0.4902, 0.4968, 0.5979], ["Ga", 0.6608, 0.8309, 0.5955], ["Ga", 0.4971, 0.0026, 0.5961], ["Ga", 0.6665, 0.3358, 0.5941], ["Ga", 0.828, 0.6662, 0.5924], ["Ga", 0.8258, 0.1651, 0.5957], ["N", 0.1648, 0.6661, 0.581], ["N", 0.3282, 0.9989, 0.5827], ["N", 0.162, 0.1639, 0.5818], ["N", 0.3261, 0.4961, 0.5819], ["N", 0.499, 0.8376, 0.5816], ["N", 0.4953, 0.3326, 0.5835], ["N", 0.6568, 0.6618, 0.5817], ["N", 0.8275, 0.9984, 0.5821], ["N", 0.6624, 0.1674, 0.5813], ["N", 0.8315, 0.5011, 0.5802], ["N", 0.9996, 0.8343, 0.5823], ["N", 0.9927, 0.3309, 0.5816], ["Ga", 0.1666, 0.6673, 0.5399], ["Ga", 0.3327, 0.0001, 0.541], ["Ga", 0.1662, 0.166, 0.5407], ["Ga", 0.3325, 0.4989, 0.5405], ["Ga", 0.5007, 0.8349, 0.5403], ["Ga", 0.4988, 0.3334, 0.5412], ["Ga", 0.6642, 0.6656, 0.5404], ["Ga", 0.8327, 0.9999, 0.5407], ["Ga", 0.6663, 0.1664, 0.5403], ["Ga", 0.8331, 0.4999, 0.5394], ["Ga", 0.0012, 0.8345, 0.5406], ["Ga", 0.9992, 0.3326, 0.5403], ["N", 0.0, 0.5, 0.5267], ["N", 0.1667, 0.8333, 0.5267], ["N", 0.0, 0.0, 0.5267], ["N", 0.1667, 0.3333, 0.5267], ["N", 0.3333, 0.6667, 0.5267], ["N", 0.3333, 0.1667, 0.5267], ["N", 0.5, 0.5, 0.5267], ["N", 0.6667, 0.8333, 0.5267], ["N", 0.5, 0.0, 0.5267], ["N", 0.6667, 0.3333, 0.5267], ["N", 0.8333, 0.6667, 0.5267], ["N", 0.8333, 0.1667, 0.5267], ["Ga", 0.0, 0.5, 0.4851], ["Ga", 0.1667, 0.8333, 0.4851], ["Ga", 0.0, 0.0, 0.4851], ["Ga", 0.1667, 0.3333, 0.4851], ["Ga", 0.3333, 0.6667, 0.4851], ["Ga", 0.3333, 0.1667, 0.4851], ["Ga", 0.5, 0.5, 0.4851], ["Ga", 0.6667, 0.8333, 0.4851], ["Ga", 0.5, 0.0, 0.4851], ["Ga", 0.6667, 0.3333, 0.4851], ["Ga", 0.8333, 0.6667, 0.4851], ["Ga", 0.8333, 0.1667, 0.4851], ["N", 0.1667, 0.6667, 0.4715], ["N", 0.3333, 1.0, 0.4715], ["N", 0.1667, 0.1667, 0.4715], ["N", 0.3333, 0.5, 0.4715], ["N", 0.5, 0.8333, 0.4715], ["N", 0.5, 0.3333, 0.4715], ["N", 0.6667, 0.6667, 0.4715], ["N", 0.8333, 1.0, 0.4715], ["N", 0.6667, 0.1667, 0.4715], ["N", 0.8333, 0.5, 0.4715], ["N", 0.0, 0.8333, 0.4715], ["N", 1.0, 0.3333, 0.4715], ["Ga", 0.1667, 0.6667, 0.43], ["Ga", 0.3333, 1.0, 0.43], ["Ga", 0.1667, 0.1667, 0.43], ["Ga", 0.3333, 0.5, 0.43], ["Ga", 0.5, 0.8333, 0.43], ["Ga", 0.5, 0.3333, 0.43], ["Ga", 0.6667, 0.6667, 0.43], ["Ga", 0.8333, 1.0, 0.43], ["Ga", 0.6667, 0.1667, 0.43], ["Ga", 0.8333, 0.5, 0.43], ["Ga", 0.0, 0.8333, 0.43], ["Ga", 1.0, 0.3333, 0.43], ["N", 0.0, 0.5, 0.4164], ["N", 0.1667, 0.8333, 0.4164], ["N", 0.0, 0.0, 0.4164], ["N", 0.1667, 0.3333, 0.4164], ["N", 0.3333, 0.6667, 0.4164], ["N", 0.3333, 0.1667, 0.4164], ["N", 0.5, 0.5, 0.4164], ["N", 0.6667, 0.8333, 0.4164], ["N", 0.5, 0.0, 0.4164], ["N", 0.6667, 0.3333, 0.4164], ["N", 0.8333, 0.6667, 0.4164], ["N", 0.8333, 0.1667, 0.4164], ["Ga", 0.0, 0.5, 0.3749], ["Ga", 0.1667, 0.8333, 0.3749], ["Ga", 0.0, 0.0, 0.3749], ["Ga", 0.1667, 0.3333, 0.3749], ["Ga", 0.3333, 0.6667, 0.3749], ["Ga", 0.3333, 0.1667, 0.3749], ["Ga", 0.5, 0.5, 0.3749], ["Ga", 0.6667, 0.8333, 0.3749], ["Ga", 0.5, 0.0, 0.3749], ["Ga", 0.6667, 0.3333, 0.3749], ["Ga", 0.8333, 0.6667, 0.3749], ["Ga", 0.8333, 0.1667, 0.3749], ["N", 0.1667, 0.6667, 0.3613], ["N", 0.3333, 1.0, 0.3613], ["N", 0.1667, 0.1667, 0.3613], ["N", 0.3333, 0.5, 0.3613], ["N", 0.5, 0.8333, 0.3613], ["N", 0.5, 0.3333, 0.3613], ["N", 0.6667, 0.6667, 0.3613], ["N", 0.8333, 1.0, 0.3613], ["N", 0.6667, 0.1667, 0.3613], ["N", 0.8333, 0.5, 0.3613], ["N", 0.0, 0.8333, 0.3613], ["N", 1.0, 0.3333, 0.3613], ["H", 0.3333, 1.0, 0.3397], ["H", 0.1667, 0.1667, 0.3397], ["H", 0.3333, 0.5, 0.3397], ["H", 0.5, 0.8333, 0.3397], ["H", 0.6667, 0.6667, 0.3397], ["H", 0.6667, 0.1667, 0.3397], ["H", 0.8333, 0.5, 0.3397], ["H", 0.0, 0.8333, 0.3397], ["H", 1.0, 0.3333, 0.3397], ["Ga", 0.0049, 0.4998, 0.999], ["Ga", 0.1684, 0.8323, 0.0009], ["Ga", 0.0051, 0.9996, 0.9996], ["Ga", 0.1739, 0.3367, 0.9992], ["Ga", 0.3401, 0.669, 0.0003], ["Ga", 0.3365, 0.1624, 0.998], ["Ga", 0.5047, 0.5, 0.0015], ["Ga", 0.6697, 0.8356, 0.9998], ["Ga", 0.5088, 0.006, 0.0006], ["Ga", 0.6724, 0.3356, 0.0014], ["Ga", 0.8344, 0.6668, 0.0017], ["Ga", 0.8396, 0.169, 0.9993], ["N", 0.1707, 0.6656, 0.013], ["N", 0.3372, 0.9975, 0.0136], ["N", 0.1719, 0.1684, 0.0123], ["N", 0.3379, 0.5019, 0.014], ["N", 0.5047, 0.8365, 0.0139], ["N", 0.5014, 0.3299, 0.0135], ["N", 0.6697, 0.67, 0.014], ["N", 0.8382, 0.0024, 0.0131], ["N", 0.6756, 0.1704, 0.0141], ["N", 0.8407, 0.502, 0.0142], ["N", 0.0026, 0.8337, 0.0142], ["N", 0.0054, 0.335, 0.0128], ["Ga", 0.1671, 0.6662, 0.0548], ["Ga", 0.334, 1.0, 0.0549], ["Ga", 0.1677, 0.1672, 0.0543], ["Ga", 0.3335, 0.5001, 0.0551], ["Ga", 0.5007, 0.8339, 0.0551], ["Ga", 0.4994, 0.332, 0.0549], ["Ga", 0.667, 0.6676, 0.0553], ["Ga", 0.834, 0.0005, 0.0547], ["Ga", 0.6682, 0.167, 0.0553], ["Ga", 0.8347, 0.5002, 0.0553], ["Ga", 0.0003, 0.8338, 0.0553], ["Ga", 0.0006, 0.3336, 0.0546], ["N", 0.0, 0.5, 0.0687], ["N", 0.1667, 0.8333, 0.0687], ["N", 0.0, 0.0, 0.0687], ["N", 0.1667, 0.3333, 0.0687], ["N", 0.3333, 0.6667, 0.0687], ["N", 0.3333, 0.1667, 0.0687], ["N", 0.5, 0.5, 0.0687], ["N", 0.6667, 0.8333, 0.0687], ["N", 0.5, 0.0, 0.0687], ["N", 0.6667, 0.3333, 0.0687], ["N", 0.8333, 0.6667, 0.0687], ["N", 0.8333, 0.1667, 0.0687], ["Ga", 0.0, 0.5, 0.1102], ["Ga", 0.1667, 0.8333, 0.1102], ["Ga", 0.0, 0.0, 0.1102], ["Ga", 0.1667, 0.3333, 0.1102], ["Ga", 0.3333, 0.6667, 0.1102], ["Ga", 0.3333, 0.1667, 0.1102], ["Ga", 0.5, 0.5, 0.1102], ["Ga", 0.6667, 0.8333, 0.1102], ["Ga", 0.5, 0.0, 0.1102], ["Ga", 0.6667, 0.3333, 0.1102], ["Ga", 0.8333, 0.6667, 0.1102], ["Ga", 0.8333, 0.1667, 0.1102], ["N", 0.1667, 0.6667, 0.1238], ["N", 0.3333, 1.0, 0.1238], ["N", 0.1667, 0.1667, 0.1238], ["N", 0.3333, 0.5, 0.1238], ["N", 0.5, 0.8333, 0.1238], ["N", 0.5, 0.3333, 0.1238], ["N", 0.6667, 0.6667, 0.1238], ["N", 0.8333, 1.0, 0.1238], ["N", 0.6667, 0.1667, 0.1238], ["N", 0.8333, 0.5, 0.1238], ["N", 0.0, 0.8333, 0.1238], ["N", 1.0, 0.3333, 0.1238], ["Ga", 0.1667, 0.6667, 0.1653], ["Ga", 0.3333, 1.0, 0.1653], ["Ga", 0.1667, 0.1667, 0.1653], ["Ga", 0.3333, 0.5, 0.1653], ["Ga", 0.5, 0.8333, 0.1653], ["Ga", 0.5, 0.3333, 0.1653], ["Ga", 0.6667, 0.6667, 0.1653], ["Ga", 0.8333, 1.0, 0.1653], ["Ga", 0.6667, 0.1667, 0.1653], ["Ga", 0.8333, 0.5, 0.1653], ["Ga", 0.0, 0.8333, 0.1653], ["Ga", 1.0, 0.3333, 0.1653], ["N", 0.0, 0.5, 0.1789], ["N", 0.1667, 0.8333, 0.1789], ["N", 0.0, 0.0, 0.1789], ["N", 0.1667, 0.3333, 0.1789], ["N", 0.3333, 0.6667, 0.1789], ["N", 0.3333, 0.1667, 0.1789], ["N", 0.5, 0.5, 0.1789], ["N", 0.6667, 0.8333, 0.1789], ["N", 0.5, 0.0, 0.1789], ["N", 0.6667, 0.3333, 0.1789], ["N", 0.8333, 0.6667, 0.1789], ["N", 0.8333, 0.1667, 0.1789], ["Ga", 0.0, 0.5, 0.2204], ["Ga", 0.1667, 0.8333, 0.2204], ["Ga", 0.0, 0.0, 0.2204], ["Ga", 0.1667, 0.3333, 0.2204], ["Ga", 0.3333, 0.6667, 0.2204], ["Ga", 0.3333, 0.1667, 0.2204], ["Ga", 0.5, 0.5, 0.2204], ["Ga", 0.6667, 0.8333, 0.2204], ["Ga", 0.5, 0.0, 0.2204], ["Ga", 0.6667, 0.3333, 0.2204], ["Ga", 0.8333, 0.6667, 0.2204], ["Ga", 0.8333, 0.1667, 0.2204], ["N", 0.1667, 0.6667, 0.234], ["N", 0.3333, 1.0, 0.234], ["N", 0.1667, 0.1667, 0.234], ["N", 0.3333, 0.5, 0.234], ["N", 0.5, 0.8333, 0.234], ["N", 0.5, 0.3333, 0.234], ["N", 0.6667, 0.6667, 0.234], ["N", 0.8333, 1.0, 0.234], ["N", 0.6667, 0.1667, 0.234], ["N", 0.8333, 0.5, 0.234], ["N", 0.0, 0.8333, 0.234], ["N", 1.0, 0.3333, 0.234], ["H", 0.3333, 1.0, 0.2557], ["H", 0.1667, 0.1667, 0.2557], ["H", 0.3333, 0.5, 0.2557], ["H", 0.5, 0.8333, 0.2557], ["H", 0.6667, 0.6667, 0.2557], ["H", 0.6667, 0.1667, 0.2557], ["H", 0.8333, 0.5, 0.2557], ["H", 0.0, 0.8333, 0.2557], ["H", 1.0, 0.3333, 0.2557], ["Hf", 0.4951, 0.8538, 0.9373], ["Sc", 0.8622, 0.3999, 0.7166], ["O", 0.344, 0.3009, 0.6997], ["O", 0.1841, 0.815, 0.636], ["Hf", 0.4005, 0.3206, 0.8764], ["Sc", 0.2811, 0.3114, 0.6576], ["O", 0.0045, 0.1663, 0.9135], ["O", 0.4859, 0.1333, 0.6828], ["O", 0.325, 0.1166, 0.9605], ["Hf", 0.4858, 0.6641, 0.6612], ["O", 0.1612, 0.252, 0.7469], ["Sc", 0.686, 0.1972, 0.9362], ["O", 0.6733, 0.9959, 0.9121], ["O", 0.3626, 0.9023, 0.919], ["O", 0.9602, 0.9869, 0.6348], ["O", 0.3226, 0.5962, 0.7339], ["O", 0.9054, 0.5962, 0.732], ["O", 0.3716, 0.6824, 0.9612], ["Sc", 0.7662, 0.389, 0.8823], ["O", 0.0537, 0.8068, 0.9101], ["Hf", 0.6585, 0.1895, 0.659], ["O", 0.7872, 0.6801, 0.762], ["O", 0.1866, 0.3697, 0.9603], ["O", 0.8107, 0.3246, 0.8435], ["O", 0.8504, 0.5099, 0.7935], ["O", 0.5008, 0.0354, 0.6347], ["O", 0.1149, 0.679, 0.8004], ["O", 0.7235, 0.3918, 0.6855], ["O", 0.4189, 0.4948, 0.8558], ["Hf", 0.2425, 0.9721, 0.9317], ["O", 0.6412, 0.7953, 0.6343], ["O", 0.2113, 0.4818, 0.9083], ["O", 0.8066, 0.1633, 0.635], ["O", 0.6093, 0.5138, 0.8071], ["Hf", 0.8497, 0.5345, 0.6564], ["O", 0.0193, 0.9055, 0.7376], ["O", 0.9455, 0.0751, 0.7977], ["O", 0.3696, 0.1373, 0.7379], ["O", 0.5473, 0.0259, 0.9621], ["Sc", 0.3176, 0.0028, 0.6588], ["O", 0.1738, 0.5703, 0.8519], ["O", 0.0194, 0.377, 0.7328], ["Hf", 0.7035, 0.9774, 0.7122], ["O", 0.8541, 0.0626, 0.7436], ["O", 0.7409, 0.7413, 0.8559], ["Hf", 0.0137, 0.5193, 0.8251], ["O", 0.4868, 0.7113, 0.9071], ["O", 0.2562, 0.1121, 0.9005], ["O", 0.2728, 0.528, 0.6775], ["O", 0.5329, 0.9554, 0.74], ["Sc", 0.6669, 0.4618, 0.7688], ["Hf", 0.8942, 0.9175, 0.8247], ["Hf", 0.8526, 0.8927, 0.7635], ["O", 0.8255, 0.9625, 0.6826], ["O", 0.1361, 0.8099, 0.9617], ["Hf", 0.1978, 0.116, 0.7223], ["O", 0.5093, 0.4973, 0.9629], ["O", 0.5642, 0.2672, 0.7911], ["O", 0.7418, 0.1489, 0.7874], ["O", 0.6849, 0.3015, 0.7403], ["Sc", 0.582, 0.6505, 0.8261], ["O", 0.7683, 0.1709, 0.6924], ["O", 0.8604, 0.1792, 0.9585], ["Hf", 0.0377, 0.3518, 0.9311], ["O", 0.8893, 0.7147, 0.6845], ["O", 0.9034, 0.5851, 0.8562], ["Sc", 0.5166, 0.2831, 0.7117], ["O", 0.0119, 0.504, 0.958], ["O", 0.172, 0.9771, 0.6904], ["O", 0.7059, 0.8075, 0.7316], ["O", 0.2579, 0.7936, 0.6881], ["O", 0.6339, 0.6471, 0.6812], ["O", 0.87, 0.3377, 0.9109], ["Hf", 0.3372, 0.6007, 0.8728], ["Hf", 0.2007, 0.4046, 0.7168], ["O", 0.6051, 0.2815, 0.9109], ["Sc", 0.3691, 0.5157, 0.9386], ["Hf", 0.8974, 0.7311, 0.8796], ["Hf", 0.8494, 0.9963, 0.9386], ["O", 0.979, 0.8502, 0.7953], ["O", 0.0032, 0.5226, 0.6327], ["Hf", 0.7369, 0.6531, 0.7176], ["O", 0.4446, 0.4828, 0.6369], ["O", 0.5858, 0.4744, 0.7312], ["Hf", 0.1817, 0.6408, 0.6567], ["O", 0.5075, 0.7678, 0.8526], ["O", 0.1029, 0.2327, 0.6884], ["Sc", 0.8446, 0.1824, 0.8219], ["O", 0.8036, 0.566, 0.9094], ["O", 0.4529, 0.4276, 0.9112], ["O", 0.5751, 0.3469, 0.8594], ["O", 0.7045, 0.3569, 0.6329], ["Sc", 0.815, 0.8153, 0.6563], ["O", 0.7186, 0.817, 0.8015], ["O", 0.5137, 0.8171, 0.6921], ["Sc", 0.6223, 0.4445, 0.9363], ["Hf", 0.081, 0.0866, 0.8842], ["Sc", 0.6743, 0.3823, 0.8223], ["Hf", 0.3652, 0.784, 0.724], ["Sc", 0.9491, 0.1395, 0.659], ["O", 0.6823, 0.3383, 0.9627], ["Hf", 0.6742, 0.8712, 0.8788], ["O", 0.8223, 0.662, 0.6312], ["O", 0.0188, 0.9182, 0.8581], ["O", 0.0121, 0.5681, 0.6852], ["Sc", 0.9844, 0.2365, 0.7666], ["O", 0.6744, 0.8598, 0.9605], ["O", 0.1231, 0.2921, 0.6336], ["Hf", 0.9712, 0.65, 0.9407], ["O", 0.8389, 0.8787, 0.9034], ["O", 0.8162, 0.0216, 0.8524], ["O", 0.3073, 0.1585, 0.6367], ["O", 0.346, 0.6815, 0.6321], ["Hf", 0.0752, 0.7767, 0.7073], ["O", 0.8223, 0.6416, 0.9628], ["O", 0.1794, 0.7703, 0.742], ["O", 0.9908, 0.9855, 0.9607], ["Hf", 0.9946, 0.7004, 0.7727], ["O", 0.0084, 0.3534, 0.8045], ["O", 0.1982, 0.2381, 0.8608], ["Sc", 0.5862, 0.1363, 0.7657]]}, "definitions": "The barrier for holes is the channel's valence edge less the insulator's, and that for electrons is the insulator's conduction edge less the channel's. By our own rule, the glass's valence edge passes over one filled level for every 20 anions, which in oxides usually puts it 0.2 to 0.7 eV under the highest, and with nitrogen can put it further. Its conduction edge passes over up to as many empty levels that are spread over fewer than ten atoms.", "notes_on_the_results": {"known_limit": "Against 12 measured cases on GaN and SiC, ten of this method's conduction edges were within about 0.8 eV, as often high as low. MgO's was about 3 eV too low, and that of an oxide of Al and Ti 1.5 eV too high. So a change in the barrier for electrons between insulators was no better than predicting none. "}, "run_times": ["r²SCAN and HSE06 on the channel's crystal (4 atoms): 11 s on 16 vCPUs (Intel Xeon).", "melt, quench and vibrations of the glass with PET-MAD, 6 runs (98 atoms): 1,134 to 1,281 s each on 4 vCPUs (Intel Xeon).", "r²SCAN relaxation of the glass in the DFT code, 6 runs (98 atoms): 154 to 332 s each on 16 vCPUs (AMD EPYC, Intel Xeon).", "levels of the glass in the DFT code, once with HSE06 and twice with dielectric-dependent PBE0, 6 runs (98 atoms): 350 to 711 s each on 16 vCPUs (AMD EPYC, Intel Xeon).", "melt and quench of the insulator on the channel with PET-MAD, 10 runs (289 atoms): 847 to 1,602 s each on 16 vCPUs (AMD EPYC, Intel Xeon).", "r²SCAN relaxation of the stack in the DFT code, 10 runs (379 atoms): 498 to 1,521 s each on 16 vCPUs (AMD EPYC)."]}